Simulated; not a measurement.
{"fragment": "F2", "formula": "F2", "face": "ε-TaN(10-11)", "about": "Part of a network of reactions for the thermal atomic layer deposition of TaN on itself. The slab was cut from the crystal at rev-vdW-DF2's lattice (a = 5.210, c = 2.913 Å), and is 9.2 Å thick, with its lowest 58% of atoms held and N outermost. In rev-vdW-DF2 it had the lowest surface energy of 12 endings with the film's own formula, of 4 low-index faces that aren't polar, each in its smallest cell. In rev-vdW-DF2's tests of this slab with Cl, CO and an adatom, a finer k-mesh than the energies' moved an energy of adsorption by up to 0.02 eV (0.7%), a wider cell (where the site was the same) by 0.006 eV (0.3%), and more held layers by 0.03 eV (1.1%), where the percentages are of those energies' mean size. Vibrations are taken on a rigid slab, so by the reduced mass the stretch of a bond to one of its N, other than H's, can be a quarter or more too low. The film is taken to be this form of the crystal, though it may grow in another, or be amorphous.", "method": "Plane-wave PAW DFT. rev-vdW-DF2 made the structures and vibrations, from starts that learned potentials proposed, and r²SCAN+rVV10, optB88-vdW and RPBE are single points on those structures. optB88-vdW is close kin to rev-vdW-DF2, so their agreement shows little, and RPBE has no dispersion, so it binds large fragments too weakly. A star marks what is adsorbed. Each fragment is alone in its cell on a clean face, where a film that grows is crowded and rough. Energies are electronic, with no zero-point energy unless they say so. The slab is Ta48N48, with its lowest 56 atoms held, in a cell of 1.12 nm² by 25 Å, with a dipole correction. Its k-mesh is 2×2 shifted for structures and 3×3 shifted for energies, which are extrapolated from a Gaussian smearing of 0.2 eV. Each energy had a search for lower electronic states. rev-vdW-DF2's also tested for a magnet, and the other methods have spin only where it found one. Free molecules and solids were relaxed in rev-vdW-DF2 too, in cells and meshes of their own, and each method has one cutoff for them and the slab. Atoms count as bonded within 1.22 times the sum of their covalent radii plus 0.1 Å, and hollows of different stacking aren't told apart. Wavenumbers are with the slab held still, so by the reduced mass the stretch of a bond to one of its atoms is too low, by up to about half where that atom is much the lighter.", "search": "The learned potential PET-MAD relaxed 40 starts, which were made by docking it at random sites. Another learned potential relaxed 48 more starts. DFT relaxed 1 of the proposed structures.", "known_errors": ["Against 9 binding energies of H, O and small molecules on Ru, Rh and Ir, derived from measurements, the mean absolute error was 0.33 eV (29% of the mean size) in rev-vdW-DF2, 0.49 (43%) in r²SCAN+rVV10, 0.33 (29%) in optB88-vdW and 0.29 (25%) in RPBE. In rev-vdW-DF2, all of them were too strong. RPBE's error is mostly that of NH₃ and two alkanes, which it binds too weakly or not at all. In rev-vdW-DF2, 7 differences between them of over 0.2 eV (0.61 on average) were 25% off, and 100% had the right sign. So rev-vdW-DF2 missed our pass mark (0.2 eV and 25%, with differences under 50% off and 85% right in sign). Trends between faces are barely tested. No measured case had a halogen, a precursor or a large ligand, or was on Mo or a compound.", "A random 75 early fragments were searched again, about three times as hard and from another seed. In rev-vdW-DF2 that found a state over 0.1 eV lower (3% of a mean formation energy) in 6 of them, by at most 0.8 eV. The larger ones among them had had about 50 to 65 starts on PET-MAD, where later ones have 112."], "first_starts_that_became_something_else_on_PET-MAD": {"2 F*": 40}, "outcome": "No minimum was found in which it stays whole. In rev-vdW-DF2 the lowest of its starts relaxed to 2 F*.", "run_times": ["a search for a fragment's poses with the learned potential PET-MAD (98 atoms): 147 s on 16 vCPUs (Intel Xeon).", "relaxations with a learned potential, and not DFT (98 atoms): 9 s on one shared H100.", "rev-vdW-DF2 relaxation of a slab, 2 runs (96 to 98 atoms): 72 to 497 s each on 16 vCPUs (AMD EPYC).", "rev-vdW-DF2 single point on a slab, with a search for lower electronic states, 2 runs (96 atoms): 51 to 1,028 s each on 16 vCPUs (Intel Xeon).", "r²SCAN+rVV10 single point on a slab, with a search for lower electronic states (96 atoms): 514 s on 16 vCPUs (Intel Xeon).", "optB88-vdW single point on a slab, with a search for lower electronic states (96 atoms): 78 s on 16 vCPUs (AMD EPYC).", "RPBE single point on a slab, with a search for lower electronic states (96 atoms): 153 s on 16 vCPUs (Intel Xeon)."]}